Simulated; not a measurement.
{"formula": "MgHg2CdTe4", "space_group": "I-42m", "property": "point defect", "of": {"defect": "Cd on Hg's site"}, "method": {"name": "HSE06 supercell at one k-point, with the atoms held where r²SCAN+rVV10 left them after a search in PBEsol, and corrected for its size", "program": "VASP 6.6.1, with our DFT code for the band gap and the permittivities, and pydefect 0.10.1 for the correction", "known_error": "This sort of defect wasn't checked systematically, but donors' levels deeper than 0.1 eV were 0.3 eV from measured ones on average, and anion vacancies' 0.5 eV."}, "notes": ["Charges from +2 to −2 were calculated, in a supercell of 48 atoms whose images lie 12.2 Å apart. There, at one mean-value k-point, away from Γ, VASP relaxed 16 defect structures with PBEsol, and then, with r²SCAN+rVV10, the best at each charge that the defect held. A relaxation stops, often at its first step in the second functional, once it is predicted to gain under 4 meV more in the first or 8 meV in the second, and that gain is counted. One that runs out of steps may have up to 50 meV left. The size correction (after Kumagai and Oba) uses a static permittivity of 13.0 to 15.5 by axis.", "An electron that might trap itself beside it wasn't sought. Only the nearest neighbours are listed, so longer bonds may be left out.", "The remaining notes are on the crystal's structure and ground state.", "The ground state's two gaps alone don't show whether spin–orbit coupling has inverted the bands.", "Without spin–orbit coupling, a narrow gap in r²SCAN+rVV10 of a compound of Sb, Te, Hg or Tl can be too wide as well as too narrow.", "With spin–orbit coupling a gap in r²SCAN+rVV10 is usually too narrow, unless the bands are inverted, so it needn't be nearer the real one than the gap without."], "values": {"host_band_gap_eV": 1.11, "stable_charges": [0], "transition_levels": []}, "structure": {"cell": {"a": 6.513, "c": 12.954}, "sites": [["Mg", "2a", 0, 0, 0], ["Hg", "4d", 0, 0.5, 0.25], ["Cd", "2b", 0, 0, 0.5], ["Te", "8i", 0.2475, 0.2475, 0.1231]], "relaxed_in": "r²SCAN+rVV10", "starting_structure": "a calculated one from the Alexandria database"}, "ground_state": {"method": "r²SCAN+rVV10", "program": "our DFT code", "energy_above_hull_meV_per_atom": 11, "magnetic_order": "none"}, "notes_on_the_results": {"notes": ["VASP then ran HSE06 on one of the defect's structures and on the perfect cell, with the atoms held. Those are the states that were stable in r²SCAN or might become so, and the hybrid hasn't tested any other charge. The valence-band top is the perfect cell's highest level, moved by r²SCAN's step from its k-point to the true top, and the gap of 1.1 eV is HSE06's by our DFT code. These values leave out spin–orbit coupling, which narrows the ground state's gap by 0.24 eV.", "The defect is neutral at every Fermi level, with no level found in the gap. No positive state was found to be stable in the gap. No negative state was found to be stable in the gap.", "Counting from the valence-band top, the study from r²SCAN+rVV10's energies, in the same gap, has no level in the gap.", "At a charge of 0, it has 4 Te at 2.83 Å, where Hg had 4 Te at 2.83 Å."]}, "run_times": {"this_property": ["Our DFT code, r²SCAN single point, 2 runs (8 atoms): 9 s (32 k-points) and 15 s (147 k-points) on 4 vCPUs (AMD EPYC).", "Our DFT code, r²SCAN single point with band energies, 3 runs (8 atoms, 75 k-points): from 11 s (bands at 3 k-points) to 27 s (bands at 61 k-points) on 4 vCPUs (AMD EPYC), summing to 50 s.", "Our DFT code, HSE06 single point (8 atoms, 75 k-points): 44 s on 16 vCPUs (AMD EPYC).", "Our DFT code, r²SCAN DFPT Γ-point phonons, permittivity and Born charges with their ground state (8 atoms, 147 k-points, further k-points of its own for the field's response): 89 s on 16 vCPUs (AMD EPYC).", "pydefect, finite-size charge corrections, 13 runs: 2 to 3 s each on 4 vCPUs (Intel Xeon), summing to 31 s.", "Its runs, timed or not, include those on the perfect crystal, and the semilocal search for the defect's structures."]}}